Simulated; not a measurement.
{"formula": "Sr2Pt4Sb3As", "space_group": "P-4m2", "property": "optical response and colour of a metal", "method": {"name": "r²SCAN", "program": "dft", "known_error": "In our tests on 21 metals, its reflectance near 633 nm missed the measured one by 4 percentage points in the median, but by 19 to 28 in copper, TiN and AuAl₂, and in an earlier test by 38 in VN."}, "notes": ["The spectrum is that of independent particles, without local fields or spin–orbit coupling. The free electrons' damping isn't calculated, but taken as 0.1 eV. The transitions between bands are smeared by 0.1 eV, and their lifetimes, which would smooth peaks and dips, are left out.", "A reflectance is a flat surface's at normal incidence, and the colour is that of its mirror reflection in daylight. They and ε are means over polarisations. The film is free-standing and has that mean ε, and the sunlight is AM1.5G. The sphere is far smaller than the wavelength, and a value for a range is a mean over photon energy.", "The lowest plasmon is taken as the first energy at which ε₁ rises through zero with an ε₂ under 2, or under 5 if that zero is sharp. The strongest peak of energy loss can lie far higher. Over 8 eV ε₁ often grazes zero, so the plasmon can be many eV wide, and another zero could have counted. Its energy hasn't been tested against measurement."], "values": {"unscreened_plasma_energy_of_free_electrons_eV": 4.1, "least_unscreened_plasma_energy_over_polarisations_eV": 2.69, "polarisation_of_plasmon_and_onset": "across c", "lowest_plasmon_eV": 14.07, "interband_onset_eV": null, "reflectance_percent": {"450 nm": 34, "550 nm": 50, "633 nm": 52, "650 nm": 53}, "permittivity_at_633_nm": {"ε1": -3.6, "ε2": 12}, "interband_ε2": {"0.5 eV": 64, "0.75 eV": 37, "1 eV": 27, "1.25 eV": 26, "1.5 eV": 21, "2 eV": 12, "3 eV": 7.8, "5 eV": 7.8}, "plasmonic_quality_−ε1/ε2_at_633_nm": 0.3, "colour_CIELAB": {"L*": 76, "a*": -2, "b*": 16, "C*": 16}, "sunlight_absorbed_by_an_opaque_piece_percent": 42, "daylight_through_a_10_nm_film_percent": 40, "width_of_hyperbolic_range_eV": 0.0, "absorption_of_a_small_sphere_in_water_um2_per_um3": {"400 to 700 nm": 26, "700 to 1350 nm": 6.2}, "mean_interband_ε2_from_800_to_2500_nm": 33}, "structure": {"cell": {"a": 4.656, "c": 10.427}, "sites": [["Sr", "2g", 0, 0.5, 0.2499], ["Pt", "1a", 0, 0, 0], ["Pt", "1b", 0.5, 0.5, 0], ["Pt", "2g", 0, 0.5, 0.6172], ["Sb", "1c", 0.5, 0.5, 0.5], ["Sb", "2g", 0, 0.5, 0.8699], ["As", "1d", 0, 0, 0.5]], "relaxed_in": "r²SCAN", "starting_structure": "a calculated one from the Alexandria database"}, "ground_state": {"method": "r²SCAN", "program": "dft", "energy_above_hull_meV_per_atom": 26, "magnetic_order": "none"}, "notes_on_the_results": {"notes": ["The free electrons' plasma energy is 4.10 eV (4.6 across c and 2.7 along c). The plasmon is given for light polarised across c, where the crystal conducts best. That polarisation's ε₁ first rises through zero at 2.73 eV, but with an ε₂ of 8.4 that is too damped to count as a plasmon. The lowest zero that is sharp, or has little loss, is the plasmon at 14.07 eV.", "For light polarised across c, the ε₂ of the transitions between bands is already over 1 at 0.3 eV, the lowest energy that is looked at, so no onset is given. A clear window, in which it stays under 1 just above the plasmon, is looked for only where the plasmon lies under 5 eV.", "Between 0.5 and 5 eV, a small sphere of it in water absorbs with its most prominent peak at 2.58 eV, where its cross-section for each volume is 33 μm² per μm³ and ε is −0.31 + 5.2i for the polarisation that absorbs most. By 5 eV that cross-section has risen further, to 50. The sphere's plasmon needs ε₁ near −3.5 and a small ε₂.", "From 6.71 eV to 7.88 eV, ε₁ is negative for one polarisation and positive for another, and that is the widest of several such stretches. But to count as hyperbolic it has to be larger in size than ε₂ in both, and no such range is 0.05 eV wide. Within that stretch it comes nearest at 7.64 eV, where ε is −1.1 + 5.6i across c and 0.98 + 5.5i along c."]}, "run_times": {"this_property": ["r²SCAN single point with independent-particle optics (10 atoms, 294 k-points, 147-point k-mesh for the optics, 172 bands, k·p interpolation between the k-points): 2.2 min on 4 vCPUs (AMD EPYC)."]}}